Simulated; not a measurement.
{"film": "amorphous HfSiO₄", "guest": "Cs", "charge": "+1", "method": "Plane-wave PAW DFT in our DFT code, at Γ, in fixed periodic cells with one added atom of the guest. Many starts were proposed by a learned potential, and r²SCAN found every structure here, with a cutoff of 330 eV, coarse grids and a held total spin. Energies are single points at those structures, with a free spin and the program's search for lower electronic states, in r²SCAN, r²SCAN+rVV10 and PBEsol at 570 eV, and in HSE06 and DD-PBE0 at 510 eV. (The cutoffs are smooth, and the program's warnings quote their upper ends, 10% higher.) Another method may prefer another site, spin or path than r²SCAN's. DD-PBE0 is PBE0 with 1/ε∞ of exact exchange, here 0.33. A full shell with a wide gap was tested for a magnetic state only in r²SCAN. There is no spin–orbit coupling, and no thermal or zero-point term. A cell's highest filled and lowest empty Kohn–Sham levels are given where they lie at the guest, shifted for its images, which can put them outside the gap.", "cells": "The film is modelled by 6 periodic cells, with no surface, which were chosen from 8 for a low energy, a wide gap and few dangling bonds. First the learned potential PET-MAD-S 1.6 quenched them from the melt at a median rate of about 70 K/ps, with springs to keep hot anions from pairing. r²SCAN, in an earlier build of our DFT code, then aged each by keeping whichever of over 100 local disturbances lowered it, and r²SCAN+rVV10 relaxed it to zero stress. This record uses 3 of them.", "check_against_measurements": "This film and charge haven't been checked. In the method's main check, which it missed, singly charged ions' barriers in SiO₂ and As₂Se₃ were about a quarter too low. Six looser comparisons were from 56% too low to 31% too high, and four disputed or doubtful measurements were missed by factors of 2 to 9.", "known_errors": "Cells' barriers scatter by a median 21% of their mean. A missed chain leaves a barrier too high, and a missed site too low. Searched twice as hard from another seed, 11 barriers under 2.8 eV moved by a mean of 7% (37% at worst). Higher ones are usually too high: 11 moved by a mean of 12% (39% at worst), mostly downwards. The RPA, at r²SCAN's structures, differed from 113 full shells' barriers by a mean of 4%, and VASP's r²SCAN from 14 barriers by 1%. In cells four times as large, 9 barriers at charge +1 moved by a mean of 1.4%, and 3 other saddles weren't found again. Real films have rarer and deeper traps, and other defects, than a few small cells do.", "film_alone": {"atoms_in_a_cell": {"Hf": 18, "O": 72, "Si": 18}, "density_g_per_cm3": 5.52, "r²SCAN_permittivity_at_Γ_as_a_median_of_three_cells": {"static": 8.7, "optical": 3.03}, "gap_at_Γ_eV": {"r²SCAN": 4.81, "r²SCAN+rVV10": 4.77, "PBEsol": 4.25, "HSE06": 5.96, "DD-PBE0": 7.52}}, "definitions": "A cell's barrier is the highest top on the lowest chain of hops found that takes the guest from its lowest site to a site at least 10 Å away, and counts from the lowest site. The search, in r²SCAN, pulled the guest from the low sites in many directions, ran elastic bands between some of them, converged the saddles that mattered, and relaxed to both sides of each. The other methods were run only at the first site and r²SCAN's one or two highest tops, so they can miss their own highest. It's that atom's own barrier, with no field and no other defect. The charge is the whole cell's, and the barrier has no correction for its images. The film's strain energy is that of its atoms as they stand, with the guest taken away, over the untouched film. Its lasting change compares the last site with the first, each emptied and relaxed. Two of the film's atoms count as bonded up to 0.33 Å over their covalent radii's sum, unless both are Si, Ge, B or P and they share two or more N, O or C neighbours. A bond is listed as broken or made only if their distance also changes by over 0.5 Å, and a metal's contacts with metals, Si or Ge aren't listed.", "this_charge's_mean_energy_over_the_stablest_at_mid-gap_eV": {"r²SCAN": 0.0, "HSE06": 0.0}, "methods_spread_percent_of_r²SCAN's": 13, "methods_agree_on_the_cells'_order": true, "rates": {"about": "log₁₀ of the rate a second of such a move, from each method's mean barrier, with an assumed prefactor of 10¹³ a second, no field, and the film and the charge unchanged. An error of 0.2 eV is 1.5 powers of ten at 400 °C.", "100 °C": {"r²SCAN": -43.5, "r²SCAN+rVV10": -42.9, "PBEsol": -36.2, "HSE06": -42.9, "DD-PBE0": -43.1, "r²SCAN's_slowest_and_fastest_cells": [-49.1, -36.7]}, "400 °C": {"r²SCAN": -18.3, "r²SCAN+rVV10": -18.0, "PBEsol": -14.3, "HSE06": -18.0, "DD-PBE0": -18.1, "r²SCAN's_slowest_and_fastest_cells": [-21.4, -14.5]}}, "by_cell": {"cell 1": {"search": "14 paths that a learned potential proposed, 264 pulls (3 of them drawing together atoms of the film that had lost a bond) and 6 bands met 62 sites and 46 converged saddles, in 12,620 force calls, of which the last 7,164 gained little or nothing.", "r²SCAN": {"lowest_site": {"film's_bonds_changed": {"broken": {"Hf–O": 3, "Si–O": 1}, "made": {"Hf–O": 3}}, "neighbours_Å": "O 2.85, O 2.91, O 3.01, O 3.12, O 3.15, O 3.31, O 3.35, O 3.51, O 3.69", "guest's_Bader_charge_e": 0.92, "cell's_moment_μB": 0, "film's_strain_energy_eV": 0.26, "atoms_within_3.6_Å_of_the_guest_xyz": "O 0.52 1.98 1.98; O -0.14 -0.96 -2.74; O 1.80 -1.98 -1.37; O -1.64 -1.64 2.08; O -1.51 1.30 -2.45; O 2.95 0.04 1.49; O 1.05 -0.81 3.08; Si -0.78 2.93 1.67; O 3.16 1.35 -0.71; O -2.08 2.07 2.00"}, "highest_top": {"distance_from_the_lowest_site_Å": 6.7, "film's_bonds_changed_since_then": {"broken": {"Hf–O": 3}, "made": {"Hf–O": 5, "Si–O": 1}}, "neighbours_Å": "O 2.48, O 2.73, O 2.73, Si 2.90, O 2.99, O 3.09, O 3.21, O 3.34", "guest's_Bader_charge_e": 0.87, "cell's_moment_μB": 0, "film's_strain_energy_eV": 2.25, "atoms_within_3.6_Å_of_the_guest_xyz": "O 0.09 -2.47 -0.28; O 0.31 2.67 -0.45; O -1.48 1.88 1.32; Si -0.11 2.68 1.12; O 2.48 -1.53 0.70; O 0.99 -0.90 2.79; O 0.08 0.49 -3.17; Si 1.61 -2.79 0.12; O 0.88 2.15 2.29; O -1.52 -1.89 -2.20; O -2.19 1.48 -2.04; Si -1.33 -2.97 -0.89; Hf -0.38 2.34 -2.46"}, "hops": [{"top_eV": 3.58, "neighbours_at_the_top_Å": "O 2.72, O 2.74, O 2.81, O 2.89, O 2.94, O 2.95, O 2.98, O 3.07", "next_site_eV": 2.32, "neighbours_there_Å": "O 2.69, O 2.71, O 2.81, O 2.97, O 2.99, O 3.02, O 3.05, O 3.25, O 3.32", "guest_moves_Å": 5.2, "film's_largest_move_Å": 1.0, "lesser_sites_passed": 2}, {"top_eV": 4.26, "neighbours_at_the_top_Å": "O 2.48, O 2.73, O 2.73, Si 2.90, O 2.99, O 3.09, O 3.21, O 3.34", "next_site_eV": 0.05, "neighbours_there_Å": "O 2.79, O 2.88, O 2.97, O 3.08, O 3.14, O 3.20, O 3.22, O 3.28, O 3.30, O 3.61", "guest_moves_Å": 6.9, "film's_largest_move_Å": 0.7}], "film's_bonds_changed_at_the_end": {"broken": {"Hf–O": 3}, "made": {"Hf–O": 2, "Si–O": 1}}, "lasting_change_in_the_film_eV": 0.0}}, "cell 2": {"search": "3 paths that a learned potential proposed, 195 pulls and 8 bands met 33 sites and 16 converged saddles, in 8,161 force calls, of which the last 4,897 gained little or nothing.", "r²SCAN": {"lowest_site": {"film's_bonds_changed": {"broken": {"Hf–O": 1}, "made": {"Hf–O": 1}}, "neighbours_Å": "O 2.82, O 2.92, O 2.94, O 3.06, O 3.11, O 3.14, O 3.24, O 3.41, O 3.54, O 3.68", "guest's_Bader_charge_e": 0.9, "cell's_moment_μB": 0, "film's_strain_energy_eV": 0.47, "atoms_within_3.6_Å_of_the_guest_xyz": "O -1.81 0.39 -2.12; O -0.60 0.12 2.85; O 2.20 1.60 -1.10; O 1.30 -2.76 -0.21; O 2.98 -0.77 -0.46; O -1.51 2.25 1.58; O 1.66 -0.44 -2.75; Si 2.75 0.19 -1.76; O -2.58 -2.14 -0.62; Hf -2.68 0.72 2.15; O -2.48 -1.37 2.09; O -3.49 0.47 0.37"}, "highest_top": {"distance_from_the_lowest_site_Å": 7.3, "film's_bonds_changed_since_then": {"broken": {"Hf–O": 2}, "made": {"Hf–O": 1}}, "neighbours_Å": "O 2.60, O 2.68, O 2.78, O 2.83, O 2.97, O 3.04, O 3.23, O 3.67", "guest's_Bader_charge_e": 0.85, "cell's_moment_μB": 0, "film's_strain_energy_eV": 2.31, "atoms_within_3.6_Å_of_the_guest_xyz": "O 1.41 1.81 1.21; O -1.91 -0.88 -1.67; O -1.38 -2.35 0.55; O 1.94 -0.93 1.84; O 0.55 2.63 -1.26; Si -1.50 -2.34 -1.10; O -1.90 1.73 -1.63; Si 2.05 0.64 2.24; Si -1.70 0.41 -2.61; O -0.05 -2.75 -1.66; O -0.18 0.57 -3.18; Si 1.38 3.04 0.13; O -0.36 -1.97 2.99"}, "hops": [{"top_eV": 0.62, "neighbours_at_the_top_Å": "O 2.71, O 2.73, O 2.92, O 3.06, O 3.15, O 3.56", "next_site_eV": 0.03, "neighbours_there_Å": "O 2.81, O 2.91, O 2.94, O 3.08, O 3.08, O 3.13, O 3.22, O 3.48, O 3.54, O 3.69", "guest_moves_Å": 0.0, "film's_largest_move_Å": 0.4, "lesser_sites_passed": 1}, {"top_eV": 1.31, "neighbours_at_the_top_Å": "O 2.65, O 2.78, O 2.95, O 3.06, O 3.09, O 3.19, O 3.32, O 3.36, O 3.42, O 3.61", "next_site_eV": 0.77, "neighbours_there_Å": "O 2.74, O 2.82, O 2.82, O 2.85, O 2.91, O 3.14, O 3.15, O 3.27, O 3.41, O 3.42", "guest_moves_Å": 4.1, "film's_largest_move_Å": 0.5, "lesser_sites_passed": 2}, {"top_eV": 3.29, "neighbours_at_the_top_Å": "O 2.63, O 2.79, O 2.84, O 2.86, O 2.94, O 3.11, O 3.18, O 3.45", "next_site_eV": 2.08, "neighbours_there_Å": "O 2.78, O 2.80, O 2.83, O 2.84, O 2.85, O 2.97, O 3.00, O 3.06, O 3.08, O 3.15", "guest_moves_Å": 4.8, "film's_largest_move_Å": 0.4}, {"top_eV": 3.68, "neighbours_at_the_top_Å": "O 2.60, O 2.68, O 2.78, O 2.83, O 2.97, O 3.04, O 3.23, O 3.67", "next_site_eV": 0.03, "neighbours_there_Å": "O 2.81, O 2.91, O 2.94, O 3.08, O 3.08, O 3.13, O 3.22, O 3.48, O 3.54, O 3.69", "guest_moves_Å": 5.3, "film's_largest_move_Å": 0.5, "lesser_sites_passed": 2}], "film's_bonds_changed_at_the_end": {"made": {"Hf–O": 1}}, "lasting_change_in_the_film_eV": 0.0}}, "cell 3": {"search": "5 paths that a learned potential proposed, 215 pulls and 6 bands met 25 sites and 15 converged saddles, in 8,280 force calls, of which the last 4,978 gained little or nothing.", "r²SCAN": {"lowest_site": {"film's_bonds_changed": "none", "neighbours_Å": "O 3.05, O 3.05, O 3.08, O 3.17, O 3.25, O 3.33, O 3.39, O 3.43, O 3.59", "guest's_Bader_charge_e": 0.9, "cell's_moment_μB": 0, "film's_strain_energy_eV": 0.26, "atoms_within_3.6_Å_of_the_guest_xyz": "O 0.37 0.20 -3.02; O -1.63 1.55 2.07; O 2.84 1.03 0.60; O -1.03 -1.19 2.75; O -0.11 -3.05 -1.12; O -2.51 -2.07 0.73; O 0.32 3.19 1.09; O 0.50 2.65 -2.12; Si -1.25 2.92 1.34; O 1.64 1.64 2.75"}, "highest_top": {"distance_from_the_lowest_site_Å": 5.3, "film's_bonds_changed_since_then": "none", "neighbours_Å": "O 2.63, O 2.67, O 2.90, O 2.92, Hf 2.96, Hf 3.01, O 3.09, O 3.16, O 3.20, O 3.25", "guest's_Bader_charge_e": 0.85, "cell's_moment_μB": 0, "film's_strain_energy_eV": 2.52, "atoms_within_3.6_Å_of_the_guest_xyz": "O -1.40 1.04 -1.97; O 1.61 -0.46 2.08; O 0.86 -1.92 -1.99; O -1.48 -0.63 2.44; Hf 0.07 0.47 2.92; Hf -0.05 -0.37 -2.98; O 1.46 0.84 -2.59; O -3.14 0.35 -0.10; Si -2.58 1.56 -1.05; O 2.15 -2.35 0.28; Si 2.75 -1.14 1.17; O 3.24 -0.06 0.09; O -2.11 2.81 -0.12; O -0.15 2.42 2.61"}, "hops": [{"top_eV": 1.67, "neighbours_at_the_top_Å": "O 2.58, O 2.65, O 2.76, O 3.04, O 3.26", "next_site_eV": 1.22, "neighbours_there_Å": "O 2.62, O 2.69, O 2.78, O 3.10, O 3.11, O 3.16, O 3.27, O 3.38", "guest_moves_Å": 4.5, "film's_largest_move_Å": 0.4}, {"top_eV": 1.78, "neighbours_at_the_top_Å": "O 2.58, O 2.73, O 2.96, O 3.35, O 3.41, O 3.42, O 3.44, O 3.48", "next_site_eV": 1.28, "neighbours_there_Å": "O 2.66, O 2.79, O 2.83, O 2.93, O 3.05, O 3.07, O 3.12, O 3.13, O 3.33", "guest_moves_Å": 2.6, "film's_largest_move_Å": 0.4}, {"neighbours_at_the_top_Å": "O 2.63, O 2.67, O 2.90, O 2.92, Hf 2.96, Hf 3.01, O 3.09, O 3.16, O 3.20, O 3.25", "next_site_eV": 1.07, "neighbours_there_Å": "O 2.80, O 2.84, O 2.93, O 2.96, O 3.04, O 3.09, O 3.14, O 3.19, O 3.25, Hf 3.29", "guest_moves_Å": 4.6, "film's_largest_move_Å": 0.5}, {"top_eV": 3.34, "neighbours_at_the_top_Å": "O 2.63, O 2.67, O 2.80, O 2.84, O 3.00, O 3.12, O 3.34", "next_site_eV": 1.22, "neighbours_there_Å": "O 2.62, O 2.69, O 2.78, O 3.10, O 3.11, O 3.16, O 3.27, O 3.38", "guest_moves_Å": 5.2, "film's_largest_move_Å": 0.5}, {"top_eV": 1.41, "neighbours_at_the_top_Å": "O 2.67, O 2.76, O 2.77, O 3.08, O 3.24, O 3.24, O 3.30, O 3.40", "next_site_eV": 1.4, "neighbours_there_Å": "O 2.69, O 2.75, O 2.78, O 3.10, O 3.21, O 3.23, O 3.36, O 3.49", "guest_moves_Å": 0.5, "film's_largest_move_Å": 1.3}], "film's_bonds_changed_at_the_end": {"broken": {"Hf–O": 4}, "made": {"Hf–O": 2}}, "lasting_change_in_the_film_eV": 0.0}}}, "doubts": ["Some of these results are doubtful; see the notes after them."], "notes_on_the_results": {"doubts": ["In cell 3 a clearly lower chain also goes 10 Å, but was followed only as far as a shallow site, so the barrier may be too high."]}, "run_times": ["further relaxations at one charge, in r²SCAN at the searches' cutoff, in our DFT code, 3 runs (109 atoms): 52 to 75 s each on one H100.", "a stretch of the search for hops, in r²SCAN at the searches' cutoff, in our DFT code, 6 runs (109 atoms): 333 to 817 s each on one H100.", "searches for saddles and their ends with a learned potential, and not DFT, 6 runs (109 atoms): 210 to 476 s each on one shared H100.", "saddles from proposed paths, in r²SCAN at the searches' cutoff, in our DFT code, 3 runs (109 atoms): 68 to 281 s each on one H100.", "single points in r²SCAN, with the search for lower states, in our DFT code, 8 runs (108 to 109 atoms): 164 to 781 s each on 8 vCPUs (AMD EPYC 9755).", "single points in r²SCAN, then r²SCAN+rVV10, then PBEsol, with the search for lower states, in our DFT code, 6 runs (109 atoms): 142 to 284 s each on 8 vCPUs (AMD EPYC 9755).", "single points in HSE06, then DD-PBE0, with the search for lower states, in our DFT code, 6 runs (109 atoms): 17 to 29 s each on one H100.", "relaxations of the film with the guest taken out, in r²SCAN at the searches' cutoff, in our DFT code, 3 runs (108 atoms): 247 to 564 s each on 4 vCPUs (AMD EPYC 9755)."]}